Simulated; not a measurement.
{"formula": "La2ScRhPd2Sn3", "space_group": "Amm2", "property": "optical response and colour of a metal", "method": {"name": "r²SCAN", "program": "dft", "known_error": "In our tests on 21 metals, its reflectance near 633 nm missed the measured one by 4 percentage points in the median, but by 19 to 28 in copper, TiN and AuAl₂, and in an earlier test by 38 in VN."}, "notes": ["The spectrum is that of independent particles, without local fields or spin–orbit coupling. The free electrons' damping isn't calculated, but taken as 0.1 eV. The transitions between bands are smeared by 0.1 eV, and their lifetimes, which would smooth peaks and dips, are left out.", "A reflectance is a flat surface's at normal incidence, and the colour is that of its mirror reflection in daylight. They and ε are means over polarisations. The film is free-standing and has that mean ε, and the sunlight is AM1.5G. The sphere is far smaller than the wavelength, and a value for a range is a mean over photon energy.", "r²SCAN misplaces the f levels of La, so the transitions from or to them are unreliable.", "The lowest plasmon is taken as the first energy at which ε₁ rises through zero with an ε₂ under 2, or under 5 if that zero is sharp. The strongest peak of energy loss can lie far higher. Over 8 eV ε₁ often grazes zero, so the plasmon can be many eV wide, and another zero could have counted. Its energy hasn't been tested against measurement."], "values": {"unscreened_plasma_energy_of_free_electrons_eV": 2.79, "least_unscreened_plasma_energy_over_polarisations_eV": 2.32, "polarisation_of_plasmon_and_onset": "along a", "lowest_plasmon_eV": 13.28, "interband_onset_eV": null, "reflectance_percent": {"450 nm": 51, "550 nm": 51, "633 nm": 50, "650 nm": 49}, "permittivity_at_633_nm": {"ε1": 7.4, "ε2": 20}, "interband_ε2": {"0.5 eV": 22, "0.75 eV": 16, "1 eV": 21, "1.25 eV": 27, "1.5 eV": 28, "2 eV": 21, "3 eV": 15, "5 eV": 8.6}, "colour_CIELAB": {"L*": 77, "a*": -1, "b*": 0, "C*": 1}, "sunlight_absorbed_by_an_opaque_piece_percent": 48, "daylight_through_a_10_nm_film_percent": 22, "width_of_hyperbolic_range_eV": 0.0, "absorption_of_a_small_sphere_in_water_um2_per_um3": {"400 to 700 nm": 13, "700 to 1350 nm": 4.1}, "mean_interband_ε2_from_800_to_2500_nm": 22}, "structure": {"cell": {"a": 4.091, "b": 13.138, "c": 7.509}, "sites": [["La", "4d", 0, 0.2053, 0], ["Sc", "2a", 0, 0, 0.3961], ["Rh", "2a", 0, 0, 0.7767], ["Pd", "4e", 0.5, 0.1566, 0.2955], ["Sn", "2b", 0.5, 0, 0.0448], ["Sn", "4e", 0.5, 0.1212, 0.6611]], "relaxed_in": "r²SCAN", "starting_structure": "a calculated one from the Open Quantum Materials Database"}, "ground_state": {"method": "r²SCAN", "program": "dft", "energy_above_hull_meV_per_atom": 48, "magnetic_order": "none"}, "notes_on_the_results": {"notes": ["The free electrons' plasma energy is 2.79 eV (3.3 along a, 2.3 along b and 2.6 along c). The plasmon is given for light polarised along a, where the crystal conducts best. That polarisation's ε₁ first rises through zero at 0.63 eV, but with an ε₂ of 19 that is too damped to count as a plasmon. The lowest zero that is sharp, or has little loss, is the plasmon at 13.28 eV.", "Up to 8 eV, the mean ε₂ of the transitions between bands has a local peak of 27 at 1.4 eV. For light polarised along a, the ε₂ of the transitions between bands is already over 1 at 0.3 eV, the lowest energy that is looked at, so no onset is given. A clear window, in which it stays under 1 just above the plasmon, is looked for only where the plasmon lies under 5 eV.", "At 633 nm, depending on the polarisation, it reflects 47% along a, 51% along b and 51% along c, a contrast of 4 points.", "The absorption of a small sphere of it in water has no strong, clear peak between 0.5 and 5 eV, but rises to 59 μm² per μm³ by 5 eV. The sphere's plasmon needs ε₁ near −3.5 and a small ε₂.", "From 2.41 eV to 4.03 eV, ε₁ is negative for one polarisation and positive for another, and that is the widest of several such stretches. But to count as hyperbolic it has to be larger in size than ε₂ in both, and no such range is 0.05 eV wide. Within that stretch it comes nearest at 2.56 eV, where ε is 7.9 + 16i along a, −3.9 + 17i along b and −0.13 + 20i along c."]}, "run_times": {"this_property": ["r²SCAN single point with independent-particle optics (9 atoms, 288 k-points, 72-point k-mesh for the optics, 168 bands, k·p interpolation between the k-points): 1.8 min on 4 vCPUs (AMD EPYC)."]}}